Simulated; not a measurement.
{"formula": "Rh4Cu2B3", "space_group": "Amm2", "property": "optical response and colour of a metal", "method": {"name": "r²SCAN", "program": "dft", "known_error": "In our tests on 21 metals, its reflectance near 633 nm missed the measured one by 4 percentage points in the median, but by 19 to 28 in copper, TiN and AuAl₂, and in an earlier test by 38 in VN."}, "notes": ["The spectrum is that of independent particles, without local fields or spin–orbit coupling. The free electrons' damping isn't calculated, but taken as 0.1 eV. The transitions between bands are smeared by 0.1 eV, and their lifetimes, which would smooth peaks and dips, are left out.", "A reflectance is a flat surface's at normal incidence, and the colour is that of its mirror reflection in daylight. They and ε are means over polarisations. The film is free-standing and has that mean ε, and the sunlight is AM1.5G. The sphere is far smaller than the wavelength, and a value for a range is a mean over photon energy.", "r²SCAN puts the filled d bands of Cu too high, so any transitions from them begin too low, in a true metal by some tenths of an eV.", "The lowest plasmon is taken as the first energy at which ε₁ rises through zero with an ε₂ under 2, or under 5 if that zero is sharp. The strongest peak of energy loss can lie far higher. Over 8 eV ε₁ often grazes zero, so the plasmon can be many eV wide, and another zero could have counted. Its energy hasn't been tested against measurement."], "structure": {"cell": {"a": 2.781, "b": 2.822, "c": 25.151}, "sites": [["Rh", "2a", 0, 0, 0], ["Rh", "2a", 0, 0, 0.4007], ["Rh", "2b", 0.5, 0, 0.1006], ["Rh", "2b", 0.5, 0, 0.7017], ["Cu", "2a", 0, 0, 0.2731], ["Cu", "2b", 0.5, 0, 0.83], ["B", "2a", 0, 0, 0.1691], ["B", "2a", 0, 0, 0.561], ["B", "2b", 0.5, 0, 0.936]], "relaxed_in": "r²SCAN", "starting_structure": "a guess, made by putting other elements into another crystal's structure, and relaxing or resizing it with learned potentials"}, "values": {"unscreened_plasma_energy_of_free_electrons_eV": 4.95, "least_unscreened_plasma_energy_over_polarisations_eV": 3.33, "polarisation_of_plasmon_and_onset": "along b", "lowest_plasmon_eV": 23.58, "interband_onset_eV": null, "reflectance_percent": {"450 nm": 48, "550 nm": 52, "633 nm": 53, "650 nm": 54}, "permittivity_at_633_nm": {"ε1": 0.16, "ε2": 20}, "interband_ε2": {"0.5 eV": 45, "0.75 eV": 33, "1 eV": 22, "1.25 eV": 24, "1.5 eV": 23, "2 eV": 20, "3 eV": 13, "5 eV": 9.1}, "colour_CIELAB": {"L*": 77, "a*": 1, "b*": 4, "C*": 4}, "sunlight_absorbed_by_an_opaque_piece_percent": 43, "daylight_through_a_10_nm_film_percent": 26, "width_of_hyperbolic_range_eV": 0.0, "absorption_of_a_small_sphere_in_water_um2_per_um3": {"400 to 700 nm": 16, "700 to 1350 nm": 5.9}, "mean_interband_ε2_from_800_to_2500_nm": 28}, "ground_state": {"method": "r²SCAN", "program": "dft", "energy_above_hull_meV_per_atom": 16, "magnetic_order": "none"}, "notes_on_the_results": {"notes": ["The free electrons' plasma energy is 4.95 eV (5.4 along a, 5.7 along b and 3.3 along c). The plasmon is given for light polarised along b, where the crystal conducts best. That polarisation's ε₁ first rises through zero at 2.43 eV, but with an ε₂ of 14 that is too damped to count as a plasmon. The lowest zero that is sharp, or has little loss, is the plasmon at 23.58 eV.", "For light polarised along b, the ε₂ of the transitions between bands is already over 1 at 0.3 eV, the lowest energy that is looked at, so no onset is given. A clear window, in which it stays under 1 just above the plasmon, is looked for only where the plasmon lies under 5 eV.", "At 633 nm, by axis, ε is 0.56 + 17i along a, −0.75 + 20i along b and 0.67 + 24i along c. Depending on the polarisation, it reflects 50% along a, 54% along b and 56% along c, a contrast of 6 points.", "The absorption of a small sphere of it in water has no strong, clear peak between 0.5 and 5 eV, but rises to 50 μm² per μm³ by 5 eV. The sphere's plasmon needs ε₁ near −3.5 and a small ε₂.", "From 6.37 eV to 8 eV, the highest that is looked at, ε₁ is negative for one polarisation and positive for another, and that is the widest of several such stretches. But to count as hyperbolic it has to be larger in size than ε₂ in both, and no such range is 0.05 eV wide. Within that stretch it comes nearest at 7.12 eV, where ε is 1.6 + 6.6i along a, 0.55 + 5.6i along b and −0.52 + 6.4i along c."]}, "run_times": {"this_property": ["r²SCAN single point with independent-particle optics (9 atoms, 576 k-points, 144-point k-mesh for the optics, 113 bands, k·p interpolation between the k-points): 1.8 min on 4 vCPUs (AMD EPYC)."]}}